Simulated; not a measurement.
{"formula": "NaZr2VF11", "space_group": "C2/m", "property": "magnetic ground state among collinear orders", "method": {"name": "r²SCAN+U (U = 1 eV on V)", "program": "dft", "known_error": "On oxides and halides with a U in our tests, it told rightly whether a magnet has a net moment or is an antiferromagnet in 158 of 184, missed measured ordered moments by 0.3 μB on average, and gave an order to 10 of 11 that really have none. Its competing phases and elements may have used one too. Put on one zero, their energies agreed within 0.13 meV per atom in nine of ten, but about one magnetic run in fifty ended in another state."}, "notes": ["The moments are spins alone, and a site's is that within a sphere whose radius is about 0.4 of its atom's shortest bond.", "In our tests on five chlorides and bromides, the gap in r²SCAN with a U was up to 1.5 eV too narrow. We have tested no fluoride, whose gap may be several eV too narrow."], "caution": "Some of these results are doubtful; see the notes after them.", "structure": {"cell": {"a": 9.19, "b": 6.764, "c": 7.808, "beta": 116.34}, "sites": [["Na", "2a", 0, 0, 0], ["Zr", "4i", 0.4966, 0, 0.7662], ["V", "2c", 0, 0, 0.5], ["F", "2d", 0, 0.5, 0.5], ["F", "4g", 0, 0.329, 0], ["F", "4i", 0.2511, 0, 0.6479], ["F", "4i", 0.2658, 0, 0.1068], ["F", "8j", 0.0125, 0.2064, 0.3077]], "relaxed_in": "r²SCAN+U (U = 1 eV on V)", "starting_structure": "a calculated one from the Materials Project"}, "values": {"magnetic_order": "antiferromagnetic", "kind_of_order_is_decided_in_this_method": true, "net_moment_μB_per_formula_unit": 0.0, "site_moments_μB": {"V": [2.27, -2.27]}, "list_of_orders": [{"order": "the ground state's order (spins opposed in all of the V–V pairs at 5.71 Å and all at 7.81 Å)", "energy_meV_per_magnetic_atom": -0.9}, {"order": "spins opposed in all of the V–V pairs at 5.71 Å and none at 7.81 Å", "energy_meV_per_magnetic_atom": -0.8}, {"order": "spins opposed in half of the V–V pairs at 5.71 Å and all at 7.81 Å", "energy_meV_per_magnetic_atom": -0.5}, {"order": "spins opposed in half of the V–V pairs at 5.71 Å and none at 7.81 Å", "energy_meV_per_magnetic_atom": -0.5}, {"order": "parallel spins", "energy_meV_per_magnetic_atom": 0}]}, "ground_state": {"method": "r²SCAN+U", "program": "dft", "energy_above_hull_meV_per_atom": 0}, "notes_on_the_results": {"notes": ["By their coarse meshes of k-points, the list's energies can be several meV off.", "The lowest orders that were compared lie within 1 meV per magnetic atom of each other, so in this method the crystal would order only below about 10 K, if at all, unless other pairs of spins couple more strongly.", "Spins are opposed in all of the V–V pairs at 5.71 Å and in none at 6.76 Å.", "This is the lowest state found from seven collinear starts. The list's distances and energies, per V, are from rougher runs with fewer k-points, on the structure relaxed from parallel spins. With the full k-points, and relaxed only where that promised a gain, this state lies 0.9 meV per V below parallel spins. Relaxing this order promised next to no gain, so its structure is the one to which the parallel start relaxed. The list leaves out further states, from 0.0 up."]}}